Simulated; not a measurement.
{"formula": "Cs2PaI6", "space_group": "Fm-3m", "property": "magnetic ordering temperature, exchange couplings and magnons", "method": {"name": "r²SCAN+rVV10 fit to collinear orders' energies, with a classical Monte Carlo", "program": "The DFT code and UppASD 6.0.2", "known_error": "Our tests had too few crystals with such spins to give its error."}, "notes": ["The couplings are from the energies of collinear orders, with the relaxed crystal held. 8 runs were made, in cells of up to 36 atoms. The k-meshes have 6 to 18 points.", "The Curie–Weiss temperature is much rougher than an ordering temperature, and can have the wrong sign where couplings compete.", "With the same couplings, quantum spins S would have mean-field and Curie–Weiss temperatures (S + 1)/S times as large as these classical ones.", "The remaining notes are on the crystal's structure and ground state.", "Few compounds of Pa have been made, so a missing competing phase is likelier than usual.", "A partly filled 5f shell has several states in r²SCAN, and a calculation can end in one that is up to 0.1 eV per atom above the lowest, with another gap and another ranking of the magnetic orders.", "r²SCAN puts the filled 5f levels of protactinium too high and the empty ones too low, so the real gap may be much wider than r²SCAN's, as it was by 1.5 to 2 eV in our tests of three dioxides.", "With spin–orbit coupling a gap in r²SCAN+rVV10 is usually too narrow, so it needn't be nearer the real one than the gap without.", "r²SCAN+rVV10 can choose the wrong magnetic order, or give one to a crystal that really has none."], "caution": "Some of these results are doubtful; see the notes after them.", "structure": {"cell": {"a": 11.873}, "sites": [["Cs", "8c", 0.25, 0.25, 0.25], ["Pa", "4a", 0, 0, 0], ["I", "24e", 0.2544, 0, 0]], "relaxed_in": "r²SCAN+rVV10", "starting_structure": "a calculated one from the Open Quantum Materials Database"}, "values": {"neel_temperature_K": null}, "ground_state": {"method": "r²SCAN+rVV10", "program": "dft", "energy_above_hull_meV_per_atom": 0, "magnetic_order": "antiferromagnetic"}, "notes_on_the_results": {"notes": ["Because of the f moments of Pa, none of the figures below is given as a value.", "They are fitted to E = −Σ J e·e over pairs of unit vectors, so a positive J favours parallel spins. There is 1 coupling, out to 8.4 Å, which takes in those of longer bonds. The fit misses the energies by 0.00 meV per spin, where those energies span 0.61 meV per spin. The spins are Pa 1.0 μB, by the orders' net moments. Spin–orbit coupling is left out, and the functional describes the f moments of Pa badly, so what follows may be far from the truth.", "The chief couplings in meV, each with the first atom's number of such neighbours and how their spins lie: Pa–Pa −0.08 (12 at 8.40 Å, 67% opposed).", "All of one atom's couplings add up to: Pa +0.30 meV. In such a sum each counts as positive where it favours this order. In the model, parallel spins lie 0.61 meV per spin above this order, with the structure held.", "In the model this order is stable against every small turn, so no spiral, canting or other order lies lower.", "In a classical Monte Carlo (UppASD) it orders at 0.39 K, against 1.2 K in mean field. In two directions or three the order has next to no stiffness against a slow twist, since its couplings are weak there, or cancel. The Monte Carlo's figure then rests on what little holds the order together, and on the shape of the sample that was simulated, so it isn't given as a value. Whether and where the real crystal orders would also depend on quantum fluctuations and on the anisotropy, which is left out. The Curie–Weiss temperature is −3.5 K for these classical spins.", "Magnons, by UppASD's linear spin-wave theory without anisotropy: their band is 1.2 meV wide, and long waves travel at 1.1 km/s in the fastest direction. The long waves' speed in the slowest direction couldn't be settled. But the long waves depend too much on distant couplings for that to be given as a value.", "The remaining notes are on the crystal's structure and ground state.", "The ground state's moments on protactinium are the spins alone, without the orbital moments that spin–orbit coupling brings. The real moments on protactinium, and their order, may be quite different, or they may vanish.", "The spins lie 8.4 Å or more apart and hardly couple, so they would be paramagnetic at all but the lowest temperatures.", "The ground state's band edges weren't searched for again with spin–orbit coupling, so its gap with that may be too wide."]}, "run_times": {"this_property": ["r²SCAN+rVV10 single point, 4 runs (18 atoms, spin-polarised): from 37 s to 61 s (both of those: 18 k-points) on 4 vCPUs (Intel Xeon), summing to 3.0 min.", "r²SCAN+rVV10 single point, 4 runs (36 atoms, spin-polarised): from 18 s to 38 s (both of those: 9 k-points) on 16 vCPUs (Intel Xeon), summing to 1.8 min.", "UppASD, classical Heisenberg Monte Carlo temperature scan with the model's ground state and spin waves (2 spins and 12 couplings per cell, supercells of some thousands of spins): 16 s on 16 vCPUs (Intel Xeon).", "Together these used 45 vCPU-minutes."]}}